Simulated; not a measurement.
{"formula": "BaTeO3", "space_group": "P2_1/m", "property": "point defect", "of": {"defect": "interstitial H"}, "method": {"name": "r²SCAN supercell at one k-point, searched from several starting structures in PBEsol, corrected for its size, and set against HSE06's band edges", "program": "VASP 6.6.1, with our DFT code for the band edges and the permittivity, and pydefect 0.10.1 for the correction", "known_error": "This sort of defect wasn't checked systematically, but donors' levels deeper than 0.1 eV were 0.4 eV from measured ones on average, and anion vacancies' 0.6 eV; formation energies were 0.5 eV off for Schottky and Frenkel pairs, nearly all in halides, and a like calculation of neutral oxygen vacancies was 0.8 eV off."}, "notes": ["Charges from +1 to −1 were calculated, in a supercell of 60 atoms whose images lie 11.2 Å apart. There, at one mean-value k-point, away from Γ, VASP relaxed twelve defect structures with PBEsol, and then, with r²SCAN, the best at each charge that the defect held. A relaxation stops, often at its first step in the second functional, once it is predicted to gain under 4 meV more in the first or 8 meV in the second, and that gain is counted. One that runs out of steps may have up to 50 meV left. The size correction (after Kumagai and Oba) uses a static permittivity of 8.9 to 19.6 by axis.", "Only its likeliest places were calculated, so a lower one may have been missed. Only the nearest neighbours are listed, so longer bonds may be left out. HSE06 often makes so wide a gap too narrow, by a few tenths of an eV or, in the widest, by over 2 eV, so levels may lie further from one edge or both than is given, and one just inside the true gap may be missed. The edges' error also passes into the formation energies of charged states, and of those with a shallow or localised carrier.", "The remaining notes are on the crystal's structure and ground state.", "The gap in r²SCAN is typically 20 to 30% too narrow, by our tests."], "caution": "Some of these results are doubtful; see the notes after them.", "structure": {"cell": {"a": 4.638, "b": 5.937, "c": 7.102, "beta": 106.33}, "sites": [["Ba", "2e", 0.1608, 0.25, 0.3107], ["Te", "2e", 0.4292, 0.25, 0.8505], ["O", "2e", 0.8453, 0.25, 0.8872], ["O", "4f", 0.3223, 0.0123, 0.672]], "relaxed_in": "r²SCAN", "starting_structure": "a measured one from the Crystallography Open Database"}, "values": {"host_band_gap_eV": 3.9, "stable_charges": null, "transition_levels": [{"charges": "+1/0", "above_valence_band_eV": null, "below_conduction_band_eV": null}, {"charges": "0/-1", "above_valence_band_eV": null, "below_conduction_band_eV": null}], "formation_energy_with_fermi_level_at_valence_band_top_eV": {"+1": -1.49, "0": null, "-1": 4.78}, "formation_energy_with_fermi_level_in_mid_gap_eV": 0.46, "growth_for_these_energies": {"favours_the_defect": "most", "chemical_potentials_from_elements_at_0_K_eV": {"H": -0.71}, "in_equilibrium_with": ["H₂ gas at 1000 K and 1 bar"]}, "unpaired_electrons": {"+1": 0, "0": 1, "-1": 0}}, "ground_state": {"method": "r²SCAN", "program": "our DFT code", "energy_above_hull_meV_per_atom": 0, "magnetic_order": "none"}, "repeats": [{"of": "the study of a defect", "report": ["Where the record gives no value, any figure that this repeat has for it isn't a value either.", "With r²SCAN, our DFT code recomputed the charge states that are stable or nearly so, on VASP's structures, with its own PAW files and elemental energies. The conditions of growth, the permittivity and HSE06's shift of the band edges weren't recomputed. Our DFT code's orbitals weren't examined, so VASP's runs decide which states count, and which of them move with a band edge. VASP's values are in brackets. Counting from the valence-band top, it has (+1/0) at 3.02 eV (3.03 eV); (0/−1) unsettled at 3.26 eV (unsettled at 3.23 eV). The defect's formation energy in mid-gap is 0.40 eV (0.46 eV), and its cost as H⁺ at the valence-band top is −1.54 eV (−1.49 eV), and its emission peaks at 2.24 eV (2.24 eV). The band is 0.61 eV wide (0.61 eV) at 300 K, but that keeps the phonons' energy from VASP's forces. The light is that of the transition that was picked from VASP's levels, and its relaxation is 0.79 eV (0.79 eV).", "The light's figures are only for information in both codes.", "The repeat doesn't remove any doubt that the notes give."], "run_times": {"this_calculation": ["Our DFT code, r²SCAN single point, 4 runs (1 k-point): from 15 s (60 atoms) to 23 s (61 atoms, charged cell) on 4 vCPUs (AMD EPYC), summing to 80 s.", "pydefect, finite-size charge corrections, 3 runs: 3 s each on 4 vCPUs (AMD EPYC), summing to 9 s.", "Our DFT code, r²SCAN single point with band energies, 2 runs (10 atoms, 108 k-points): 10 s (bands at 16 k-points) and 16 s (bands at 26 k-points) on 4 vCPUs (AMD EPYC).", "Together these used 7.7 vCPU-minutes."]}}], "notes_on_the_results": {"notes": ["Aligned by the mean electrostatic potential, HSE06's valence-band top lies 0.53 eV below r²SCAN's, and its conduction-band bottom 0.23 eV above r²SCAN's, whose gap is 3.13 eV with the supercell's settings. These values leave out spin–orbit coupling, which hardly changes the ground state's gap. Unless it is said below, a deep level stays put while those edges move, so its depth changes by that edge's shift.", "The charges' crossing (+1/−1) lies 3.13 eV above the valence-band top.", "At a charge of +1, it has 1 O at 0.99 Å. At a charge of −1, it has 2 Te at 1.96 to 2.02 Å. At a charge of 0 the defect has the localised electron. 30% of its orbital is on one Te, with 25% in all on two O and 6% on another Te nearby. The first Te's 4 bonds to O, of 1.84 to 2.37 Å, lengthen by between 0.01 and 0.13 Å.", "The following capture's numbers are only for information, and aren't settled, since the energy of one of its two charges isn't. At a charge of 0 the defect can capture a hole from the valence-band top, which frees 3.03 eV. The atoms then move, by 2.8 amu^½ Å in mass-weighted distance, and give 0.79 eV to phonons, so the emission peaks at 2.24 eV. Of that relaxation, 0.32 eV is the correction for the cell's size, mostly for the ions' polarisation beyond it. The motion and its forces are only those within the cell. By the forces that set off that motion, the phonons' mean energy is 78 meV, and so the Huang–Rhys factor is 10. That makes the band 0.59 eV wide at half its height in the cold, and 0.61 eV at 300 K. The two states' parabolas cross 1.6 eV up, which is the classical barrier to capture without light. Any error in HSE06's gap passes into these energies.", "At a charge of 0 the electron is loosely trapped. In our tests such ones came out up to 1.1 eV deeper than in HSE06, so that charge's energy and levels aren't settled.", "These numbers aren't settled, and are only for information. The charges that came out stable are +1, 0 and −1. With the Fermi level at the valence-band top, the formation energy came out at 1.54 eV at a charge of 0. A localised carrier's energy is from an orbital of the distorted cell without it, and moves with its band edge from r²SCAN to HSE06. Counted from the valence-band top, the runs put the level (+1/0) at 3.03 eV and the level (0/−1) at 3.23 eV.", "H₂ is taken as no richer than at 1000 K and 1 bar, and all else is at 0 K. Steam and hydrogen's other gaseous compounds are counted only as solids at 0 K, so in a crystal that hydrogen reduces easily the true formation energy is higher. With the Fermi level less than 1.49 eV above the valence-band top its energy is below zero, so it would form until it had pushed the Fermi level back."]}, "run_times": {"this_property": ["Our DFT code, r²SCAN single point (10 atoms, 48 k-points): 10 s on 4 vCPUs (Intel Xeon 6975P-C).", "Our DFT code, HSE06 single point with band energies (10 atoms, 36 k-points, bands at 4 k-points): 57 s on 16 vCPUs (AMD EPYC).", "Our DFT code, r²SCAN single point with band energies (10 atoms, 108 k-points, bands at 4 k-points): 12 s on 4 vCPUs (AMD EPYC).", "Our DFT code, r²SCAN DFPT Γ-point phonons, permittivity and Born charges with their ground state (10 atoms, 48 k-points, further k-points of its own for the field's response): 4.5 min on 4 vCPUs (AMD EPYC 7R43).", "Our DFT code, r²SCAN DFPT Γ-point phonons with their ground state (10 atoms, 200 k-points): 18 s on 16 vCPUs (AMD EPYC 9R45).", "pydefect, finite-size charge corrections, 18 runs: 2 to 3 s each on 4 vCPUs, summing to 38 s.", "Its runs, timed or not, include those on the perfect crystal, and any on an element, but not those behind its hull of competing phases."]}}